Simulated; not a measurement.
{"formula": "MoO3", "space_group": "P6_3/m", "property": "dielectric response", "method": {"name": "r²SCAN perturbation theory, at 0 K", "program": "dft", "known_error": "In our tests against measurements, in r²SCAN, electronic permittivities under 5, in transition metals' compounds, were typically 10% off (4 crystals), and static ones under 20 were 4% off (85, mostly measured at room temperature)."}, "notes": ["The indices and the reflectance, at normal incidence, hold well below the gap and above the vibrations, and the polarisability is by Clausius and Mossotti's relation. A single permittivity is a mean over directions, and the single index and the reflectance follow from the mean electronic permittivity. The principal indices are listed lowest first, and the birefringence is their spread.", "Tensors have x along a and y in the plane of a and b, and a Born tensor is that of the atom at its site's listed position, with a row for each direction of the field. An element's sites are numbered in the structure's order.", "The listed frequencies are harmonic, at Γ and transverse, with each degenerate set given once. Stability away from Γ wasn't calculated.", "The remaining notes are on the crystal's structure and ground state.", "In a wide-gap oxide of Ti, V, Nb, Ta, Mo or W, the gap in r²SCAN is typically 0 to 15% below the measured edge of absorption, by our tests."], "caution": "Some of these results are doubtful; see the notes after them.", "values": {"static_permittivity": 10.1, "electronic_permittivity": 3.67, "ionic_permittivity": 6.47, "refractive_index": 1.92, "principal_refractive_indices": [1.836, 1.836, 2.069], "birefringence": 0.233, "reflectance_below_the_gap": 0.099, "electronic_polarisability_Å3_per_formula_unit": 6.92, "static_permittivity_tensor": [[7.68, 0, 0], [0, 7.68, 0], [0, 0, 15.1]], "electronic_permittivity_tensor": [[3.37, 0, 0], [0, 3.37, 0], [0, 0, 4.28]], "born_charges_e": [{"site": "Mo", "mean": 5.24, "tensor": [[5.15, 1.07, 0], [0.97, 3.89, 0], [0, 0, 6.68]]}, {"site": "O1", "mean": -0.95, "tensor": [[-0.55, -0.47, 0], [-0.29, -1.6, 0], [0, 0, -0.69]]}, {"site": "O2", "mean": -1.68, "tensor": [[-0.73, -0.91, 0], [-0.55, -3.46, 0], [0, 0, -0.86]]}, {"site": "O3", "mean": -2.61, "tensor": [[-1.05, 0.77, 0], [0.32, -1.65, 0], [0, 0, -5.13]]}], "infrared_active_frequencies_cm-1": [100, 167, 223, 267, 329, 379, 511, 526, 910, 1043], "permittivity_that_each_adds": [1.52, 0.1, 0.83, 1.09, 0.57, 0.04, 0.27, 1.68, 0.36, 0.02], "other_optical_frequencies_cm-1": [45, 67, 89, 116, 127, 128, 131, 157, 169, 196, 211, 217, 219, 223, 238, 253, 259, 266, 319, 328, 350, 400, 413, 417, 486, 488, 495, 525, 677, 678, 915, 923, 962, 1035, 1040, 1046], "highest_polar_longitudinal_frequency_cm-1": 1053}, "measured": ["Measured on MoO3 (Pnma): electronic permittivity 5.31.", "Measured on MoO3 (Pnma): highest zone-centre phonon 996 cm⁻¹ (298 K, b_u Mo-O stretch, infrared).", "Measured on MoO3 (orthorhombic alpha, Pnma): highest zone-centre phonon 996 cm⁻¹ (300 K, micro-Raman).", "Measured on MoO3 (alpha, orthorhombic layered, Pnma): highest zone-centre phonon 992 cm⁻¹ (300 K, micro-Raman).", "Measured on MoO3 (Pnma): refractive index 2.3.", "Measured on MoO3 (Pnma): static permittivity 17 (at 1 kHz).", "Measured on MoO3 (Pnma): static permittivity 20 (300 K, average over directions)."], "structure": {"cell": {"a": 10.745, "c": 3.692}, "sites": [["Mo", "6h", 0.1086, 0.461, 0.25], ["O", "6h", 0.0141, 0.2818, 0.25], ["O", "6h", 0.2153, 0.7155, 0.25], ["O", "6h", 0.5013, 0.422, 0.25]], "relaxed_in": "r²SCAN", "starting_structure": "a calculated one from the Open Quantum Materials Database"}, "ground_state": {"method": "r²SCAN", "program": "dft", "energy_above_hull_meV_per_atom": 45, "magnetic_order": "none"}, "notes_on_the_results": {"notes": ["The k-mesh may be coarse for the vibrations. It wasn't refined further, since a small error in their forces would change the static permittivity by under 4%.", "Of the 6.47 that the ions add to the mean permittivity, 1.68 comes from the vibration at 526 cm⁻¹ (kinetic energy 93% O), 1.52 from that at 100 cm⁻¹ (60% Mo and 40% O) and 1.09 from that at 267 cm⁻¹ (86% O and 14% Mo). The polar vibrations' mean frequency, weighted by what each adds and taken over inverse squares, is 180 cm⁻¹.", "The lowest optical vibration's kinetic energy is 60% Mo and 40% O, and the highest one's 85% O and 15% Mo.", "The structure's symmetry forbids piezoelectricity.", "The remaining notes are on the crystal's structure and ground state.", "The crystal lies 45 meV per atom above another structure of this formula, one from the Materials Project in space group P2_1/c.", "Another structure of this formula, a measured one (COD 9014987) in space group Pnma, lies 17 meV per atom below the crystal."]}, "run_times": {"this_property": ["r²SCAN DFPT Γ-point phonons, permittivity and Born charges with their ground state (24 atoms, 54 k-points, further k-points of its own for the field's response): 58 s on 16 vCPUs (AMD EPYC)."]}}